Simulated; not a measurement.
{"material": "TiAl on 3C-SiC(110)", "family": "contacts to silicon carbide", "design": {"semiconductor": "3C-SiC", "face": "(110)", "contact": "TiAl"}, "name": "TiAl on 3C-SiC(110)", "semiconductor": "3C-SiC", "semiconductor_face": "(110)", "contact": "TiAl", "contact_structure": "L1₀", "contact_space_group": "P4/mmm", "spin": "none, so any magnetic order is left out", "terminating_element": null, "segregated_element": null, "method": "Periodic cells of alternating semiconductor and contact, each with two interfaces and its own orientation of the contact, which takes the strain. The learned potential PET-MAD chose each cell's endings and arrangement. Our DFT code then relaxed all but the semiconductor's middle in r²SCAN (PAW, 480 eV). A barrier joins r²SCAN's Fermi level to the bulk's HSE06 band edges through the electrostatic potential in that middle, with spin–orbit coupling in the valence edge. It and the interface energy are means of the cell's two interfaces. The interface energy is against the bulk semiconductor and the strained contact, whose strain energy is the learned potential's, at the chemical potentials given, which are in the middle of any range that is left free, and against the pure element for any added atoms. That with no reservoir has each cell at the potentials that favour it least, of those that the two crystals allow. A relaxation has settled once its forces are under 0.12 eV/Å and the next step promises under 0.03 eV, or once they are under 0.35 eV/Å and two steps have gained under 0.03 eV.", "check_against_measurements": {"summary": "This method failed its comparison with measurements on such contacts. Against 8 published barriers of cleanly laid or reacted contacts on bare 6H-SiC, it was 0.39 eV off (root mean square), and 0.18 eV too high on average. Seven more, on oxygen-covered 3C-SiC, were 0.71 eV too low. Over all 15, the difference between two contacts was 0.51 eV off, which is worse than the 0.41 eV of predicting none, and had the right sign in only 12 of 23 pairs that differ by 0.2 eV or more. Most compounds, and interface energies, are unchecked. The calculated gaps are 0.11 to 0.14 eV under the measured ones in Hara's thesis (Kyoto University). So these values are this method's, and aren't known to be a real contact's.", "properties": {}}, "notes": ["every interface is clean and at 0 K; the search lets the outer 3 to 4 Å of each crystal mix, which for a reactive metal can take up most or all of the contact, as that may be only 11 Å thick", "the search is short and can miss the lowest arrangement, and the barriers have no image lowering or band bending", "the k-mesh is shifted to leave out the zone's centre, so states at a band's very edge aren't sampled; a negative barrier means that the Fermi level lies in the band, and its size is rough", "VASP supplied the band edges' small steps from the k-mesh to the true extrema, and the spin–orbit shift"], "electron_barrier_eV": 0.4, "hole_barrier_eV": 1.82, "hse06_band_gap_eV": 2.22, "interface_energy_J_per_m2": 1.88, "interface_energy_with_no_reservoir_J_per_m2": 2.02, "values_are": "means over the cells", "cells_without_a_result": 0, "barrier_standard_error_eV": 0.16, "barrier_standard_error_is": "from the 0.27 eV by which such a contact's cells usually scatter", "chemical_potentials_against_the_elements_eV": {"Si": -0.36, "C": -0.36, "Ti": -0.45, "Al": -0.45}, "cells": [{"contact_face": "(201)", "contact_strains_percent": [3.3, -3.8], "area_angstrom2": 53.6, "formula": "C56Al24Si57Ti21", "electron_barrier_eV": 0.49, "hole_barrier_eV": 1.73, "interface_energy_J_per_m2": 1.84, "rough_electron_barriers_at_the_semiconductors_upper_and_lower_faces_from_the_field_in_its_middle_eV": [0.42, 0.56], "k_mesh": [4, 4, 1], "largest_force_eV_per_angstrom": 0.09, "relaxation_settled": true, "thickest_mixed_layer_angstrom": 0.0, "contact_atoms": 45, "contact_atoms_over_3.6_angstrom_from_the_semiconductors": 29, "structure_from_the_learned_potential": {"lattice_angstrom": [[6.157, 4.354, 0.0], [-6.157, 4.354, 0.0], [4.123, -0.483, 35.615]], "species": ["Ti", "Ti", "Ti", "Al", "Al", "Al", "Ti", "Ti", "Ti", "Al", "Al", "Al", "Si", "C", "C", "C", "Si", "Si", "Si", "Si", "C", "C", "C", "Si", "Si", "Si", "C", "C", "Si", "Si", "C", "Si", "C", "Si", "C", "Si", "C", "Si", "C", "Si", "C", "Si", "C", "Si", "C", "Si", "C", "Si", "C", "Si", "C", "Si", "C", "Si", "C", "Si", "C", "Si", "C", "Si", "C", "Si", "C", "Si", "C", "Si", "C", "Si", "C", "Si", "C", "Si", "C", "Si", "C", "Si", "C", "Si", "C", "Si", "C", "Si", "C", "Si", "C", "Si", "C", "Si", "C", "Si", "C", "Si", "C", "C", "Si", "Si", "Si", "Si", "C", "C", "C", "Si", "C", "C", "Si", "Si", "C", "C", "Si", "C", "Si", "Si", "C", "C", "Si", "Si", "C", "Si", "Si", "Si", "C", "C", "Si", "C", "C", "Al", "Al", "Al", "Ti", "Ti", "Ti", "Al", "Al", "Al", "Ti", "Ti", "Ti", "Al", "Al", "Al", "Ti", "Ti", "Ti", "Al", "Al", "Al", "Ti", "Ti", "Ti", "Al", "Al", "Al", "Ti", "Ti", "Ti", "Al", "Al", "Al"], "cartesian_positions_angstrom": [[-3.098, 5.435, -12.856], [0.954, 5.465, -12.807], [-0.992, 1.108, -12.804], [3.054, 3.73, -12.27], [-1.118, 3.765, -11.932], [-5.072, 3.763, -11.931], [-1.117, 6.558, -11.022], [1.073, 2.206, -11.006], [3.07, 6.319, -10.722], [-3.096, 4.793, -10.07], [0.597, 4.702, -10.021], [5.539, 4.689, -10.014], [3.07, 3.905, -9.9], [-3.08, 3.298, -8.598], [0.095, 3.293, -8.546], [-0.096, 7.643, -8.541], [1.491, 6.625, -8.503], [-1.489, 2.273, -8.506], [1.57, 2.13, -8.405], [-1.57, 6.483, -8.405], [3.078, 3.195, -8.219], [-1.538, 1.142, -6.95], [1.538, 5.495, -6.948], [-3.08, 4.311, -6.963], [0.045, 4.35, -6.962], [6.112, 4.349, -6.961], [-4.632, 5.374, -6.913], [-1.526, 5.372, -6.914], [3.079, 4.411, -6.866], [1.528, 6.546, -5.387], [0.02, 3.267, -5.406], [-1.544, 6.517, -5.387], [-3.079, 3.26, -5.398], [-1.528, 2.193, -5.388], [3.079, 3.269, -5.364], [1.544, 2.164, -5.387], [-0.02, 7.62, -5.405], [-3.079, 4.354, -3.848], [1.539, 5.442, -3.848], [0.0, 0.0, -3.848], [-1.539, 5.442, -3.848], [0.0, 4.354, -3.848], [-1.539, 1.088, -3.848], [3.079, 4.354, -3.848], [1.539, 1.088, -3.848], [-1.539, 6.531, -2.309], [-3.079, 3.265, -2.309], [1.539, 2.177, -2.309], [0.0, 7.619, -2.309], [1.539, 6.531, -2.309], [0.0, 3.265, -2.309], [-1.539, 2.177, -2.309], [3.079, 3.265, -2.309], [-6.157, 4.354, -0.77], [-1.539, 5.442, -0.77], [3.079, 4.354, -0.77], [1.539, 1.088, -0.77], [-3.079, 4.354, -0.77], [1.539, 5.442, -0.77], [0.0, 4.354, -0.77], [-1.539, 1.088, -0.77], [1.539, 2.177, 0.77], [0.0, 7.619, 0.77], [-1.539, 2.177, 0.77], [3.079, 3.265, 0.77], [-1.539, 6.531, 0.77], [-3.079, 3.265, 0.77], [1.539, 6.531, 0.77], [0.0, 3.265, 0.77], [3.079, 4.354, 2.309], [1.539, 1.088, 2.309], [0.0, 4.354, 2.309], [-1.539, 1.088, 2.309], [-6.157, 4.354, 2.309], [-1.539, 5.442, 2.309], [-3.079, 4.354, 2.309], [1.539, 5.442, 2.309], [-1.539, 2.177, 3.848], [3.079, 3.265, 3.848], [1.539, 6.531, 3.848], [0.0, 3.265, 3.848], [1.539, 2.177, 3.848], [0.0, 7.619, 3.848], [-1.539, 6.531, 3.848], [-3.079, 3.265, 3.848], [-0.002, 4.353, 5.388], [-1.538, 1.086, 5.393], [-3.079, 4.353, 5.38], [1.538, 5.439, 5.393], [3.079, 4.352, 5.392], [-4.617, 5.443, 5.39], [0.002, -0.001, 5.388], [-1.54, 5.443, 5.39], [-3.079, 3.256, 6.911], [-1.539, 6.531, 6.929], [1.539, 2.177, 6.929], [1.538, 6.526, 6.932], [-1.538, 2.172, 6.933], [-0.001, 3.262, 6.932], [0.001, 7.616, 6.933], [3.078, 3.267, 6.944], [-3.078, 4.352, 8.425], [-1.539, 5.437, 8.468], [1.54, 1.083, 8.469], [0.001, 4.35, 8.467], [-0.001, -0.003, 8.468], [1.535, 5.44, 8.49], [-1.537, 1.086, 8.49], [3.078, 4.356, 8.488], [-3.079, 3.239, 9.938], [1.547, 2.161, 10.016], [-1.547, 6.515, 10.016], [0.017, 3.253, 10.014], [-0.018, 7.608, 10.016], [1.532, 6.526, 10.035], [-1.534, 2.172, 10.035], [3.078, 3.247, 10.041], [-3.079, 4.375, 11.384], [0.038, 4.377, 11.528], [-0.04, 0.025, 11.531], [-1.54, 5.413, 11.545], [-4.618, 5.414, 11.547], [3.08, 4.335, 11.592], [1.59, 5.517, 11.612], [-1.591, 1.166, 11.613], [-3.085, 2.316, 12.899], [0.982, 2.269, 13.053], [-1.001, 6.622, 13.055], [4.929, 4.858, 13.732], [1.218, 4.86, 13.735], [-3.089, 4.877, 13.81], [-1.023, 3.223, 14.714], [1.008, 7.575, 14.713], [3.072, 3.144, 14.734], [3.074, 5.872, 15.555], [0.995, 1.496, 15.614], [-1.004, 5.849, 15.617], [1.036, 4.096, 16.492], [5.108, 4.095, 16.484], [-3.08, 4.108, 16.505], [3.073, 2.35, 17.434], [1.028, 6.709, 17.416], [-1.032, 2.353, 17.42], [-1.02, 4.968, 18.289], [3.07, 4.97, 18.281], [-5.139, 4.969, 18.273], [1.023, 3.224, 19.198], [-1.037, 7.584, 19.172], [-3.07, 3.233, 19.176], [-3.073, 5.842, 20.108], [1.025, 5.852, 20.087], [-1.037, 1.487, 20.102], [-1.014, 4.102, 20.966], [3.065, 4.103, 20.966], [-5.133, 4.132, 20.894], [1.026, 2.329, 21.937], [-1.045, 6.727, 21.859], [-3.066, 2.374, 21.856]]}, "structure_relaxed_in_r2scan": {"lattice_angstrom": [[6.157, 4.354, 0.0], [-6.157, 4.354, 0.0], [4.123, -0.458, 35.641]], "species": ["Ti", "Ti", "Ti", "Al", "Al", "Al", "Ti", "Ti", "Ti", "Al", "Al", "Al", "Si", "C", "C", "C", "Si", "Si", "Si", "Si", "C", "C", "C", "Si", "Si", "Si", "C", "C", "Si", "Si", "C", "Si", "C", "Si", "C", "Si", "C", "Si", "C", "Si", "C", "Si", "C", "Si", "C", "Si", "C", "Si", "C", "Si", "C", "Si", "C", "Si", "C", "Si", "C", "Si", "C", "Si", "C", "Si", "C", "Si", "C", "Si", "C", "Si", "C", "Si", "C", "Si", "C", "Si", "C", "Si", "C", "Si", "C", "Si", "C", "Si", "C", "Si", "C", "Si", "C", "Si", "C", "Si", "C", "Si", "C", "C", "Si", "Si", "Si", "Si", "C", "C", "C", "Si", "C", "C", "Si", "Si", "C", "C", "Si", "C", "Si", "Si", "C", "C", "Si", "Si", "C", "Si", "Si", "Si", "C", "C", "Si", "C", "C", "Al", "Al", "Al", "Ti", "Ti", "Ti", "Al", "Al", "Al", "Ti", "Ti", "Ti", "Al", "Al", "Al", "Ti", "Ti", "Ti", "Al", "Al", "Al", "Ti", "Ti", "Ti", "Al", "Al", "Al", "Ti", "Ti", "Ti", "Al", "Al", "Al"], "cartesian_positions_angstrom": [[-3.094, 5.403, -12.861], [0.952, 5.421, -12.8], [-0.982, 1.062, -12.784], [3.062, 3.731, -12.293], [-1.103, 3.744, -11.939], [-5.079, 3.742, -11.939], [-1.115, 6.548, -11.037], [1.098, 2.193, -11.031], [3.067, 6.293, -10.735], [-3.084, 4.78, -10.083], [0.577, 4.693, -9.989], [5.576, 4.687, -9.983], [3.078, 3.844, -9.909], [-3.081, 3.284, -8.625], [0.082, 3.301, -8.523], [-0.085, 7.654, -8.515], [1.484, 6.611, -8.5], [-1.488, 2.256, -8.502], [1.573, 2.14, -8.428], [-1.577, 6.494, -8.43], [3.076, 3.202, -8.204], [-1.536, 1.142, -6.936], [1.534, 5.495, -6.935], [-3.08, 4.316, -6.973], [0.036, 4.355, -6.951], [6.119, 4.355, -6.948], [-4.63, 5.382, -6.918], [-1.53, 5.382, -6.92], [3.077, 4.414, -6.862], [1.527, 6.55, -5.386], [0.02, 3.268, -5.398], [-1.545, 6.519, -5.394], [-3.079, 3.263, -5.4], [-1.529, 2.196, -5.386], [3.078, 3.27, -5.36], [1.544, 2.165, -5.393], [-0.021, 7.621, -5.396], [-3.079, 4.354, -3.848], [1.539, 5.442, -3.848], [0.0, 0.0, -3.848], [-1.539, 5.442, -3.848], [0.0, 4.354, -3.848], [-1.539, 1.088, -3.848], [3.079, 4.354, -3.848], [1.539, 1.088, -3.848], [-1.539, 6.531, -2.309], [-3.079, 3.265, -2.309], [1.539, 2.177, -2.309], [0.0, 7.619, -2.309], [1.539, 6.531, -2.309], [0.0, 3.265, -2.309], [-1.539, 2.177, -2.309], [3.079, 3.265, -2.309], [-6.157, 4.354, -0.77], [-1.539, 5.442, -0.77], [3.079, 4.354, -0.77], [1.539, 1.088, -0.77], [-3.079, 4.354, -0.77], [1.539, 5.442, -0.77], [0.0, 4.354, -0.77], [-1.539, 1.088, -0.77], [1.539, 2.177, 0.77], [0.0, 7.619, 0.77], [-1.539, 2.177, 0.77], [3.079, 3.265, 0.77], [-1.539, 6.531, 0.77], [-3.079, 3.265, 0.77], [1.539, 6.531, 0.77], [0.0, 3.265, 0.77], [3.079, 4.354, 2.309], [1.539, 1.088, 2.309], [0.0, 4.354, 2.309], [-1.539, 1.088, 2.309], [-6.157, 4.354, 2.309], [-1.539, 5.442, 2.309], [-3.079, 4.354, 2.309], [1.539, 5.442, 2.309], [-1.539, 2.177, 3.848], [3.079, 3.265, 3.848], [1.539, 6.531, 3.848], [0.0, 3.265, 3.848], [1.539, 2.177, 3.848], [0.0, 7.619, 3.848], [-1.539, 6.531, 3.848], [-3.079, 3.265, 3.848], [-0.003, 4.353, 5.389], [-1.538, 1.086, 5.392], [-3.079, 4.354, 5.38], [1.537, 5.44, 5.392], [3.078, 4.353, 5.396], [-4.617, 5.445, 5.388], [0.002, -0.001, 5.389], [-1.541, 5.444, 5.387], [-3.079, 3.259, 6.906], [-1.539, 6.534, 6.929], [1.538, 2.18, 6.929], [1.539, 6.526, 6.935], [-1.54, 2.172, 6.935], [-0.002, 3.264, 6.928], [0.002, 7.618, 6.929], [3.078, 3.27, 6.946], [-3.079, 4.357, 8.423], [-1.54, 5.44, 8.459], [1.539, 1.086, 8.459], [0.002, 4.354, 8.469], [-0.003, 0.0, 8.469], [1.535, 5.443, 8.488], [-1.537, 1.089, 8.488], [3.078, 4.358, 8.502], [-3.08, 3.249, 9.922], [1.546, 2.16, 10.014], [-1.548, 6.513, 10.014], [0.02, 3.257, 10.008], [-0.022, 7.61, 10.008], [1.534, 6.533, 10.036], [-1.536, 2.18, 10.036], [3.078, 3.243, 10.047], [-3.08, 4.353, 11.398], [0.052, 4.374, 11.534], [-0.054, 0.02, 11.535], [-1.534, 5.402, 11.528], [-4.626, 5.403, 11.528], [3.077, 4.313, 11.628], [1.594, 5.526, 11.602], [-1.597, 1.174, 11.603], [-3.085, 2.282, 12.873], [1.029, 2.263, 13.04], [-1.037, 6.617, 13.04], [4.932, 4.842, 13.734], [1.215, 4.842, 13.74], [-3.08, 4.818, 13.84], [-0.993, 3.216, 14.702], [0.988, 7.573, 14.698], [3.072, 3.136, 14.751], [3.074, 5.906, 15.522], [0.998, 1.522, 15.591], [-1.003, 5.877, 15.592], [1.048, 4.092, 16.5], [5.098, 4.094, 16.491], [-3.078, 4.105, 16.507], [3.074, 2.348, 17.461], [1.02, 6.717, 17.421], [-1.025, 2.36, 17.424], [-1.012, 4.969, 18.301], [3.07, 4.972, 18.279], [-5.14, 4.973, 18.275], [1.027, 3.223, 19.211], [-1.038, 7.588, 19.18], [-3.067, 3.243, 19.172], [-3.066, 5.837, 20.127], [1.028, 5.854, 20.098], [-1.041, 1.488, 20.109], [-1.004, 4.095, 20.991], [3.062, 4.094, 20.984], [-5.135, 4.13, 20.882], [1.031, 2.324, 21.959], [-1.036, 6.733, 21.864], [-3.065, 2.382, 21.858]]}}, {"contact_face": "(111)", "contact_strains_percent": [3.5, -6.8], "area_angstrom2": 67.0, "formula": "C70Al30Si70Ti30", "electron_barrier_eV": 0.32, "hole_barrier_eV": 1.9, "interface_energy_J_per_m2": 1.76, "k_mesh": [6, 2, 1], "largest_force_eV_per_angstrom": 0.048, "relaxation_settled": true, "thickest_mixed_layer_angstrom": 0.0, "contact_atoms": 60, "contact_atoms_over_3.6_angstrom_from_the_semiconductors": 40, "structure_from_the_learned_potential": {"lattice_angstrom": [[3.079, 4.354, 0.0], [-9.236, 8.707, 0.0], [3.851, -2.988, 35.453]], "species": ["Al", "Al", "Al", "Ti", "Ti", "Al", "Al", "Ti", "Ti", "Ti", "Al", "Ti", "Ti", "Al", "Ti", "Al", "Al", "Ti", "Ti", "Al", "C", "C", "C", "C", "C", "Si", "Si", "Si", "Si", "Si", "Si", "Si", "Si", "Si", "Si", "C", "C", "C", "C", "C", "C", "C", "C", "C", "C", "Si", "Si", "Si", "Si", "Si", "Si", "C", "Si", "C", "Si", "C", "Si", "C", "Si", "C", "Si", "C", "Si", "C", "Si", "C", "Si", "C", "Si", "C", "Si", "C", "Si", "C", "Si", "C", "Si", "C", "Si", "C", "Si", "C", "Si", "C", "Si", "C", "Si", "C", "Si", "C", "Si", "C", "Si", "C", "Si", "C", "Si", "C", "Si", "C", "Si", "C", "Si", "C", "Si", "C", "Si", "C", "Si", "C", "Si", "C", "Si", "C", "Si", "C", "Si", "C", "Si", "C", "Si", "C", "Si", "C", "Si", "C", "Si", "C", "Si", "C", "Si", "Si", "Si", "Si", "Si", "C", "C", "C", "C", "C", "C", "C", "C", "C", "C", "Si", "Si", "Si", "Si", "Si", "Si", "Si", "Si", "Si", "Si", "C", "C", "C", "C", "C", "Al", "Ti", "Al", "Ti", "Al", "Ti", "Ti", "Al", "Al", "Ti", "Ti", "Ti", "Ti", "Ti", "Al", "Al", "Ti", "Al", "Al", "Al", "Ti", "Al", "Ti", "Al", "Ti", "Al", "Ti", "Al", "Ti", "Al", "Ti", "Al", "Ti", "Al", "Ti", "Al", "Ti", "Al", "Ti", "Al"], "cartesian_positions_angstrom": [[-5.587, 9.626, -14.324], [-6.593, 12.215, -14.313], [-3.064, 4.264, -14.309], [-0.182, 3.977, -14.33], [-2.843, 8.989, -14.304], [-4.285, 6.775, -14.225], [-1.77, 1.826, -14.195], [0.971, 1.44, -14.215], [-1.498, 6.435, -14.202], [-6.948, 7.286, -14.162], [-8.029, 8.655, -12.107], [1.462, 4.42, -12.078], [-4.755, 8.536, -12.056], [-1.607, 4.588, -12.058], [-4.466, 4.946, -12.033], [-2.666, 7.012, -11.895], [-0.156, 2.34, -11.836], [-6.44, 10.788, -11.755], [0.043, 6.652, -11.652], [-6.612, 6.53, -11.555], [1.534, 5.502, -10.074], [-4.644, 9.814, -10.069], [-7.678, 9.784, -10.047], [-1.455, 5.527, -10.034], [-4.653, 5.445, -9.985], [-3.086, 8.692, -9.957], [-0.027, 0.023, -9.96], [-3.035, 4.466, -9.947], [-6.18, 8.684, -9.941], [0.017, 4.361, -9.934], [-1.538, 2.18, -8.507], [-7.694, 10.861, -8.505], [-4.639, 10.869, -8.495], [-1.51, 6.561, -8.493], [-4.628, 6.514, -8.477], [-3.053, 3.292, -8.472], [-6.171, 11.959, -8.465], [-3.086, 7.591, -8.453], [0.01, 3.237, -8.446], [-6.167, 7.585, -8.433], [1.539, 5.446, -6.953], [-1.525, 5.458, -6.947], [-4.626, 9.789, -6.944], [-7.698, 9.789, -6.942], [-4.619, 5.436, -6.928], [-0.003, 0.0, -6.923], [-3.081, 8.705, -6.918], [0.004, 4.356, -6.92], [-3.066, 4.373, -6.918], [-6.165, 8.7, -6.91], [-4.621, 10.882, -5.39], [-6.159, 7.613, -5.384], [-1.534, 6.536, -5.388], [-3.072, 3.27, -5.394], [-4.618, 6.528, -5.384], [-3.08, 7.617, -5.389], [-7.698, 10.882, -5.391], [-6.16, 11.971, -5.393], [-1.537, 2.178, -5.393], [0.002, 3.266, -5.39], [-6.157, 8.708, -3.848], [-4.618, 9.796, -3.848], [-3.079, 4.354, -3.848], [-1.539, 5.442, -3.848], [-3.079, 8.708, -3.848], [-4.618, 5.442, -3.848], [-9.236, 8.708, -3.848], [-7.696, 9.796, -3.848], [0.0, 4.354, -3.848], [1.539, 5.442, -3.848], [-4.618, 10.884, -2.309], [-6.157, 7.619, -2.309], [-1.539, 6.531, -2.309], [-3.079, 3.265, -2.309], [-4.618, 6.531, -2.309], [-3.079, 7.619, -2.309], [-7.696, 10.884, -2.309], [-6.157, 11.973, -2.309], [-1.539, 2.177, -2.309], [0.0, 3.265, -2.309], [-6.157, 8.708, -0.77], [-4.618, 9.796, -0.77], [-3.079, 4.354, -0.77], [-1.539, 5.442, -0.77], [-3.079, 8.708, -0.77], [-4.618, 5.442, -0.77], [-9.236, 8.708, -0.77], [-7.696, 9.796, -0.77], [0.0, 4.354, -0.77], [1.539, 5.442, -0.77], [-4.618, 10.884, 0.77], [-6.157, 7.619, 0.77], [-1.539, 6.531, 0.77], [-3.079, 3.265, 0.77], [-4.618, 6.531, 0.77], [-3.079, 7.619, 0.77], [-7.696, 10.884, 0.77], [-6.157, 11.973, 0.77], [-1.539, 2.177, 0.77], [0.0, 3.265, 0.77], [-6.157, 8.708, 2.309], [-4.618, 9.796, 2.309], [-3.079, 4.354, 2.309], [-1.539, 5.442, 2.309], [-3.079, 8.708, 2.309], [-4.618, 5.442, 2.309], [-9.236, 8.708, 2.309], [-7.696, 9.796, 2.309], [0.0, 4.354, 2.309], [1.539, 5.442, 2.309], [-4.618, 10.884, 3.848], [-6.157, 7.619, 3.848], [-1.539, 6.531, 3.848], [-3.079, 3.265, 3.848], [-4.618, 6.531, 3.848], [-3.079, 7.619, 3.848], [-7.696, 10.884, 3.848], [-6.157, 11.973, 3.848], [-1.539, 2.177, 3.848], [0.0, 3.265, 3.848], [-6.152, 8.707, 5.395], [-4.614, 9.797, 5.393], [-3.086, 4.344, 5.394], [-1.546, 5.43, 5.384], [-3.081, 8.701, 5.393], [-4.622, 5.436, 5.39], [-9.229, 8.714, 5.383], [-7.688, 9.799, 5.387], [0.0, 4.352, 5.388], [1.54, 5.441, 5.385], [1.555, 2.194, 6.91], [-1.541, 2.178, 6.913], [-4.61, 10.893, 6.922], [-1.556, 6.505, 6.919], [-4.622, 6.521, 6.922], [-6.142, 11.988, 6.935], [0.004, 3.262, 6.936], [-3.086, 7.605, 6.944], [-3.097, 3.242, 6.948], [-6.15, 7.624, 6.958], [-1.565, 5.373, 8.441], [-7.666, 9.815, 8.446], [1.542, 5.436, 8.446], [-4.635, 5.41, 8.456], [-4.607, 9.796, 8.466], [0.029, 0.036, 8.467], [0.004, 4.34, 8.491], [-3.088, 8.685, 8.5], [-6.145, 8.719, 8.511], [-3.115, 4.303, 8.511], [-1.598, 6.464, 9.941], [-4.583, 10.943, 9.947], [-4.648, 6.518, 9.955], [-1.546, 2.19, 9.957], [-7.633, 10.913, 9.965], [-6.108, 12.081, 10.028], [0.019, 3.285, 10.03], [-3.086, 7.596, 10.035], [-6.137, 7.698, 10.089], [-3.142, 3.231, 10.095], [2.089, 4.593, 11.573], [-1.788, 8.58, 11.734], [-4.6, 8.756, 11.8], [-7.534, 8.87, 11.792], [-2.143, 4.073, 11.842], [-0.201, 5.999, 11.98], [0.109, 2.606, 12.025], [-3.244, 6.384, 12.048], [-6.016, 11.047, 12.068], [-6.194, 6.575, 12.06], [2.072, 3.711, 14.119], [-3.378, 4.611, 14.23], [-5.857, 9.601, 14.246], [-4.619, 7.124, 14.261], [-1.773, 6.773, 14.207], [-0.569, 4.298, 14.212], [-2.023, 2.092, 14.265], [-3.072, 9.276, 14.236], [-7.483, 7.492, 14.277], [0.708, 1.373, 14.306], [-8.652, 8.548, 16.563], [-7.094, 10.728, 16.521], [-0.618, 2.5, 16.562], [0.92, 4.671, 16.528], [-1.875, 5.075, 16.568], [-0.323, 7.255, 16.548], [-3.101, 7.659, 16.544], [-4.647, 5.49, 16.574], [-4.335, 10.251, 16.571], [-5.889, 8.087, 16.572], [-7.117, 9.114, 18.882], [-5.598, 11.307, 18.867], [0.87, 2.997, 18.856], [-0.676, 0.81, 18.87], [-0.39, 5.567, 18.851], [-1.918, 3.393, 18.892], [-1.579, 8.204, 18.867], [-3.16, 6.037, 18.917], [-5.917, 6.515, 18.883], [-4.337, 8.658, 18.866]]}, "structure_relaxed_in_r2scan": {"lattice_angstrom": [[3.079, 4.354, 0.0], [-9.236, 8.707, 0.0], [3.892, -2.861, 35.406]], "species": ["Al", "Al", "Al", "Ti", "Ti", "Al", "Al", "Ti", "Ti", "Ti", "Al", "Ti", "Ti", "Al", "Ti", "Al", "Al", "Ti", "Ti", "Al", "C", "C", "C", "C", "C", "Si", "Si", "Si", "Si", "Si", "Si", "Si", "Si", "Si", "Si", "C", "C", "C", "C", "C", "C", "C", "C", "C", "C", "Si", "Si", "Si", "Si", "Si", "Si", "C", "Si", "C", "Si", "C", "Si", "C", "Si", "C", "Si", "C", "Si", "C", "Si", "C", "Si", "C", "Si", "C", "Si", "C", "Si", "C", "Si", "C", "Si", "C", "Si", "C", "Si", "C", "Si", "C", "Si", "C", "Si", "C", "Si", "C", "Si", "C", "Si", "C", "Si", "C", "Si", "C", "Si", "C", "Si", "C", "Si", "C", "Si", "C", "Si", "C", "Si", "C", "Si", "C", "Si", "C", "Si", "C", "Si", "C", "Si", "C", "Si", "C", "Si", "C", "Si", "C", "Si", "C", "Si", "C", "Si", "Si", "Si", "Si", "Si", "C", "C", "C", "C", "C", "C", "C", "C", "C", "C", "Si", "Si", "Si", "Si", "Si", "Si", "Si", "Si", "Si", "Si", "C", "C", "C", "C", "C", "Al", "Ti", "Al", "Ti", "Al", "Ti", "Ti", "Al", "Al", "Ti", "Ti", "Ti", "Ti", "Ti", "Al", "Al", "Ti", "Al", "Al", "Al", "Ti", "Al", "Ti", "Al", "Ti", "Al", "Ti", "Al", "Ti", "Al", "Ti", "Al", "Ti", "Al", "Ti", "Al", "Ti", "Al", "Ti", "Al"], "cartesian_positions_angstrom": [[-5.612, 9.601, -14.291], [-6.632, 12.186, -14.314], [-3.099, 4.204, -14.278], [-0.229, 3.908, -14.301], [-2.878, 8.953, -14.301], [-4.314, 6.726, -14.186], [-1.809, 1.756, -14.237], [0.949, 1.403, -14.168], [-1.524, 6.378, -14.178], [-6.976, 7.266, -14.126], [-8.024, 8.655, -12.08], [1.434, 4.395, -12.089], [-4.754, 8.526, -12.025], [-1.604, 4.595, -12.055], [-4.522, 4.906, -12.024], [-2.69, 6.961, -11.846], [-0.214, 2.335, -11.77], [-6.493, 10.805, -11.769], [0.011, 6.684, -11.77], [-6.626, 6.539, -11.525], [1.571, 5.548, -10.11], [-4.632, 9.817, -10.063], [-7.672, 9.753, -10.043], [-1.482, 5.508, -10.027], [-4.641, 5.448, -9.972], [-3.08, 8.694, -9.961], [-0.03, -0.01, -9.971], [-3.054, 4.414, -9.964], [-6.158, 8.674, -9.932], [0.039, 4.399, -9.971], [-1.524, 2.204, -8.516], [-7.696, 10.862, -8.508], [-4.626, 10.876, -8.486], [-1.515, 6.554, -8.488], [-4.622, 6.514, -8.463], [-3.057, 3.28, -8.456], [-6.168, 11.954, -8.457], [-3.081, 7.598, -8.448], [0.026, 3.27, -8.468], [-6.156, 7.591, -8.415], [1.55, 5.455, -6.96], [-1.526, 5.454, -6.941], [-4.621, 9.791, -6.938], [-7.7, 9.793, -6.941], [-4.616, 5.436, -6.919], [-0.002, 0.001, -6.925], [-3.077, 8.706, -6.918], [0.012, 4.364, -6.931], [-3.067, 4.368, -6.919], [-6.162, 8.705, -6.908], [-4.618, 10.884, -5.39], [-6.158, 7.617, -5.378], [-1.533, 6.534, -5.391], [-3.071, 3.268, -5.388], [-4.618, 6.529, -5.384], [-3.078, 7.616, -5.385], [-7.698, 10.884, -5.394], [-6.158, 11.972, -5.389], [-1.533, 2.18, -5.398], [0.005, 3.271, -5.393], [-6.157, 8.708, -3.848], [-4.618, 9.796, -3.848], [-3.079, 4.354, -3.848], [-1.539, 5.442, -3.848], [-3.079, 8.708, -3.848], [-4.618, 5.442, -3.848], [-9.236, 8.708, -3.848], [-7.696, 9.796, -3.848], [0.0, 4.354, -3.848], [1.539, 5.442, -3.848], [-4.618, 10.884, -2.309], [-6.157, 7.619, -2.309], [-1.539, 6.531, -2.309], [-3.079, 3.265, -2.309], [-4.618, 6.531, -2.309], [-3.079, 7.619, -2.309], [-7.696, 10.884, -2.309], [-6.157, 11.973, -2.309], [-1.539, 2.177, -2.309], [0.0, 3.265, -2.309], [-6.157, 8.708, -0.77], [-4.618, 9.796, -0.77], [-3.079, 4.354, -0.77], [-1.539, 5.442, -0.77], [-3.079, 8.708, -0.77], [-4.618, 5.442, -0.77], [-9.236, 8.708, -0.77], [-7.696, 9.796, -0.77], [0.0, 4.354, -0.77], [1.539, 5.442, -0.77], [-4.618, 10.884, 0.77], [-6.157, 7.619, 0.77], [-1.539, 6.531, 0.77], [-3.079, 3.265, 0.77], [-4.618, 6.531, 0.77], [-3.079, 7.619, 0.77], [-7.696, 10.884, 0.77], [-6.157, 11.973, 0.77], [-1.539, 2.177, 0.77], [0.0, 3.265, 0.77], [-6.157, 8.708, 2.309], [-4.618, 9.796, 2.309], [-3.079, 4.354, 2.309], [-1.539, 5.442, 2.309], [-3.079, 8.708, 2.309], [-4.618, 5.442, 2.309], [-9.236, 8.708, 2.309], [-7.696, 9.796, 2.309], [0.0, 4.354, 2.309], [1.539, 5.442, 2.309], [-4.618, 10.884, 3.848], [-6.157, 7.619, 3.848], [-1.539, 6.531, 3.848], [-3.079, 3.265, 3.848], [-4.618, 6.531, 3.848], [-3.079, 7.619, 3.848], [-7.696, 10.884, 3.848], [-6.157, 11.973, 3.848], [-1.539, 2.177, 3.848], [0.0, 3.265, 3.848], [-6.15, 8.707, 5.398], [-4.612, 9.797, 5.394], [-3.084, 4.345, 5.396], [-1.543, 5.433, 5.385], [-3.08, 8.699, 5.396], [-4.62, 5.434, 5.386], [-9.227, 8.712, 5.385], [-7.687, 9.798, 5.384], [0.003, 4.354, 5.387], [1.543, 5.442, 5.383], [1.556, 2.189, 6.913], [-1.532, 2.18, 6.914], [-4.604, 10.89, 6.931], [-1.553, 6.506, 6.926], [-4.622, 6.514, 6.924], [-6.141, 11.983, 6.929], [0.011, 3.265, 6.928], [-3.087, 7.601, 6.944], [-3.09, 3.241, 6.947], [-6.143, 7.622, 6.957], [-1.554, 5.377, 8.444], [-7.664, 9.8, 8.435], [1.554, 5.442, 8.443], [-4.634, 5.395, 8.449], [-4.598, 9.806, 8.478], [0.031, 0.029, 8.459], [0.016, 4.341, 8.48], [-3.09, 8.674, 8.505], [-6.134, 8.722, 8.513], [-3.102, 4.302, 8.512], [-1.587, 6.44, 9.966], [-4.573, 10.947, 9.977], [-4.653, 6.481, 9.964], [-1.528, 2.192, 9.964], [-7.627, 10.873, 9.977], [-6.115, 12.058, 10.012], [0.046, 3.286, 10.009], [-3.085, 7.558, 10.034], [-6.12, 7.709, 10.1], [-3.128, 3.221, 10.102], [2.095, 4.597, 11.544], [-1.818, 8.56, 11.757], [-4.651, 8.767, 11.78], [-7.556, 8.886, 11.834], [-2.17, 4.09, 11.828], [-0.197, 6.002, 11.971], [0.101, 2.638, 12.006], [-3.291, 6.374, 12.058], [-6.024, 11.064, 12.066], [-6.207, 6.559, 12.049], [2.027, 3.704, 14.086], [-3.425, 4.643, 14.23], [-5.914, 9.611, 14.233], [-4.649, 7.151, 14.232], [-1.796, 6.798, 14.191], [-0.616, 4.339, 14.198], [-2.066, 2.122, 14.271], [-3.11, 9.296, 14.218], [-7.519, 7.49, 14.263], [0.647, 1.374, 14.292], [-8.676, 8.588, 16.542], [-7.115, 10.761, 16.499], [-0.621, 2.564, 16.555], [0.9, 4.736, 16.506], [-1.902, 5.118, 16.551], [-0.343, 7.292, 16.538], [-3.129, 7.689, 16.53], [-4.68, 5.525, 16.564], [-4.366, 10.28, 16.552], [-5.918, 8.114, 16.553], [-7.114, 9.19, 18.846], [-5.585, 11.367, 18.847], [0.878, 3.068, 18.845], [-0.674, 0.885, 18.848], [-0.415, 5.614, 18.838], [-1.926, 3.439, 18.88], [-1.589, 8.251, 18.845], [-3.173, 6.094, 18.911], [-5.913, 6.576, 18.851], [-4.335, 8.72, 18.845]]}}, {"contact_face": "(111)", "contact_strains_percent": [2.3, -5.7], "area_angstrom2": 67.0, "formula": "C70Al29Si69Ti31", "electron_barrier_eV": 0.38, "hole_barrier_eV": 1.84, "interface_energy_J_per_m2": 2.05, "rough_electron_barriers_at_the_semiconductors_upper_and_lower_faces_from_the_field_in_its_middle_eV": [0.28, 0.48], "k_mesh": [4, 4, 1], "largest_force_eV_per_angstrom": 0.114, "relaxation_settled": true, "thickest_mixed_layer_angstrom": 0.0, "contact_atoms": 60, "contact_atoms_over_3.6_angstrom_from_the_semiconductors": 40, "structure_from_the_learned_potential": {"lattice_angstrom": [[-6.157, 4.354, 0.0], [-3.079, -8.707, 0.0], [-2.121, -3.107, 35.57]], "species": ["Ti", "Al", "Al", "Al", "Al", "Al", "Ti", "Ti", "Ti", "Ti", "Al", "Al", "Ti", "Al", "Al", "Ti", "Al", "Ti", "Ti", "Ti", "C", "C", "C", "C", "C", "Si", "Si", "Si", "Si", "Si", "Si", "C", "Si", "C", "C", "Si", "Si", "C", "C", "C", "Si", "C", "Si", "Si", "C", "C", "C", "Si", "Si", "Si", "C", "C", "C", "Si", "Si", "C", "Si", "C", "Si", "Si", "C", "Si", "C", "Si", "C", "Si", "C", "Si", "C", "Si", "C", "Si", "C", "Si", "C", "Si", "C", "Si", "C", "Si", "C", "Si", "C", "Si", "C", "Si", "C", "Si", "C", "Si", "C", "Si", "C", "Si", "C", "Si", "C", "Si", "C", "Si", "C", "Si", "C", "Si", "C", "Si", "C", "Si", "C", "Si", "C", "Si", "C", "Si", "C", "Si", "C", "Si", "C", "Si", "C", "Si", "C", "Si", "C", "Si", "C", "Si", "C", "Si", "C", "Si", "C", "Si", "C", "Si", "C", "Si", "C", "C", "C", "C", "Si", "Si", "C", "C", "Si", "Si", "Si", "Si", "Si", "Si", "Si", "C", "Si", "C", "C", "C", "C", "Al", "Al", "Ti", "Ti", "Al", "Ti", "Al", "Ti", "Ti", "Ti", "Ti", "Ti", "Al", "Al", "Ti", "Al", "Al", "Ti", "Ti", "Al", "Al", "Al", "Al", "Al", "Al", "Ti", "Ti", "Ti", "Ti", "Ti", "Al", "Al", "Al", "Al", "Al", "Ti", "Ti", "Ti", "Ti", "Ti"], "cartesian_positions_angstrom": [[-1.14, -1.694, -15.911], [-3.286, -3.478, -15.839], [-4.531, 1.738, -15.833], [-2.641, -6.063, -15.767], [-8.18, -4.32, -15.742], [-3.89, -0.843, -15.763], [-5.454, -5.237, -15.805], [-6.624, 0.028, -15.802], [-1.704, 0.889, -15.759], [-5.945, -2.63, -15.692], [-1.777, -3.284, -13.685], [-7.138, -1.454, -13.625], [-5.886, 2.737, -13.581], [-3.007, 1.972, -13.598], [-2.388, -0.611, -13.521], [-3.963, -4.938, -13.453], [-6.655, -4.148, -13.366], [-3.156, -7.542, -13.334], [-5.053, 0.134, -13.246], [-4.6, -2.389, -11.858], [-6.196, -1.089, -11.692], [-3.114, -1.039, -11.635], [-6.098, -5.333, -11.574], [-6.14, 3.403, -11.564], [-3.104, -5.526, -11.542], [-1.518, -2.083, -11.517], [-4.582, 2.297, -11.488], [-4.648, -6.531, -11.398], [-7.71, -2.209, -11.402], [-6.16, -0.018, -10.114], [-3.111, -0.021, -10.059], [-1.534, -3.273, -10.047], [-3.077, -4.372, -10.04], [-4.629, 1.094, -10.04], [-4.593, -3.285, -10.005], [-3.081, -8.691, -9.994], [-6.123, -4.333, -9.98], [-1.574, 1.054, -9.937], [-7.679, -3.289, -9.915], [-6.148, -1.076, -8.517], [-4.612, -2.179, -8.501], [-3.082, -1.092, -8.498], [-1.542, -2.183, -8.48], [-4.625, 2.174, -8.468], [-6.162, 3.26, -8.472], [-3.073, -5.441, -8.47], [-6.16, -5.453, -8.463], [-4.62, -6.528, -8.429], [-7.687, -2.161, -8.426], [-6.155, 0.002, -6.95], [-1.54, -3.266, -6.94], [-4.622, -3.256, -6.938], [-4.615, 1.084, -6.938], [-3.077, -0.006, -6.939], [-3.084, -4.345, -6.931], [-4.616, -7.625, -6.912], [-3.077, -8.71, -6.921], [-7.695, -3.264, -6.909], [-6.157, -4.349, -6.922], [-4.62, -2.175, -5.391], [-6.156, -5.443, -5.389], [-4.615, 2.173, -5.389], [-6.158, -1.083, -5.4], [-1.539, -2.179, -5.391], [-3.081, -5.438, -5.39], [-4.617, -6.53, -5.38], [-3.078, -1.09, -5.395], [-7.698, -2.171, -5.379], [-6.154, 3.26, -5.388], [-3.079, 0.0, -3.848], [-4.618, -3.265, -3.848], [-6.157, -4.354, -3.848], [-4.618, 1.088, -3.848], [0.0, 0.0, -3.848], [-1.539, -3.265, -3.848], [-3.079, -4.354, -3.848], [-1.539, 1.088, -3.848], [-6.157, 0.0, -3.848], [-7.696, -3.265, -3.848], [-4.618, -6.531, -2.309], [-3.079, -1.088, -2.309], [-4.618, -2.177, -2.309], [-6.157, -5.442, -2.309], [-7.696, -2.177, -2.309], [-6.157, 3.265, -2.309], [-1.539, -2.177, -2.309], [-3.079, -5.442, -2.309], [-4.618, 2.177, -2.309], [-6.157, -1.088, -2.309], [-3.079, -4.354, -0.77], [-1.539, 1.088, -0.77], [-3.079, 0.0, -0.77], [-4.618, -3.265, -0.77], [-6.157, 0.0, -0.77], [-7.696, -3.265, -0.77], [0.0, 0.0, -0.77], [-1.539, -3.265, -0.77], [-6.157, -4.354, -0.77], [-4.618, 1.088, -0.77], [-1.539, -2.177, 0.77], [-3.079, -5.442, 0.77], [-4.618, -6.531, 0.77], [-3.079, -1.088, 0.77], [-4.618, 2.177, 0.77], [-6.157, -1.088, 0.77], [-7.696, -2.177, 0.77], [-6.157, 3.265, 0.77], [-4.618, -2.177, 0.77], [-6.157, -5.442, 0.77], [0.0, 0.0, 2.309], [-1.539, -3.265, 2.309], [-3.079, -4.354, 2.309], [-1.539, 1.088, 2.309], [-6.157, -4.354, 2.309], [-4.618, 1.088, 2.309], [-6.157, 0.0, 2.309], [-7.696, -3.265, 2.309], [-3.079, 0.0, 2.309], [-4.618, -3.265, 2.309], [-7.696, -2.177, 3.848], [-6.157, 3.265, 3.848], [-1.539, -2.177, 3.848], [-3.079, -5.442, 3.848], [-4.618, -2.177, 3.848], [-6.157, -5.442, 3.848], [-4.618, 2.177, 3.848], [-6.157, -1.088, 3.848], [-4.618, -6.531, 3.848], [-3.079, -1.088, 3.848], [-6.158, 0.002, 5.384], [-7.692, -3.271, 5.393], [0.001, 0.002, 5.367], [-1.543, -3.261, 5.412], [-3.081, 0.0, 5.38], [-4.62, -3.264, 5.41], [-6.156, -4.358, 5.379], [-4.618, 1.085, 5.406], [-3.077, -4.351, 5.374], [-1.538, 1.084, 5.394], [-6.159, 3.241, 6.883], [-3.064, -5.463, 6.9], [-6.155, -5.475, 6.908], [-7.678, -2.185, 6.931], [-4.608, -6.545, 6.944], [-6.157, -1.092, 6.93], [-3.096, -1.084, 6.936], [-1.549, -2.165, 6.962], [-4.63, 2.167, 6.96], [-4.626, -2.182, 6.966], [-3.064, -4.342, 8.393], [-6.149, 4.304, 8.403], [-6.132, -4.392, 8.424], [-3.126, 0.084, 8.427], [-4.575, -7.623, 8.458], [-6.182, 0.026, 8.453], [-7.671, -3.269, 8.469], [-4.615, -3.267, 8.529], [-1.566, -3.19, 8.541], [-4.676, 1.18, 8.553], [-3.114, -2.116, 9.905], [-2.679, -6.452, 9.877], [-6.01, -2.227, 10.112], [-6.299, 2.338, 10.264], [-3.486, 2.239, 10.364], [-1.561, 0.423, 10.46], [-7.695, -4.237, 10.508], [-4.516, -4.606, 10.521], [-4.717, -0.02, 10.554], [-1.55, -4.274, 10.565], [-3.547, -1.993, 12.568], [-8.54, -2.738, 12.551], [-5.076, -6.338, 12.713], [-6.298, -1.089, 12.714], [-4.836, 3.221, 12.782], [-5.802, -3.695, 12.706], [-6.928, 1.454, 12.81], [-4.065, 0.658, 12.92], [-2.992, -4.535, 12.925], [-1.364, -0.308, 12.956], [-3.567, -6.138, 15.08], [-4.205, -3.496, 15.102], [-9.099, -4.383, 15.113], [-4.806, -0.915, 15.087], [-5.42, 1.723, 15.126], [-7.553, -0.037, 15.14], [-2.052, -1.776, 15.131], [-6.978, -2.646, 15.054], [-2.664, 0.856, 15.168], [-6.332, -5.249, 15.1], [-8.171, -1.572, 17.412], [-2.629, -3.287, 17.434], [-7.549, -4.177, 17.455], [-3.241, -0.688, 17.464], [-3.87, 1.928, 17.463], [-6.026, 0.194, 17.441], [-6.62, 2.794, 17.485], [-5.394, -2.42, 17.425], [-4.154, -7.659, 17.423], [-4.801, -5.043, 17.438]]}, "structure_relaxed_in_r2scan": {"lattice_angstrom": [[-6.157, 4.354, 0.0], [-3.079, -8.707, 0.0], [-2.069, -3.084, 35.555]], "species": ["Ti", "Al", "Al", "Al", "Al", "Al", "Ti", "Ti", "Ti", "Ti", "Al", "Al", "Ti", "Al", "Al", "Ti", "Al", "Ti", "Ti", "Ti", "C", "C", "C", "C", "C", "Si", "Si", "Si", "Si", "Si", "Si", "C", "Si", "C", "C", "Si", "Si", "C", "C", "C", "Si", "C", "Si", "Si", "C", "C", "C", "Si", "Si", "Si", "C", "C", "C", "Si", "Si", "C", "Si", "C", "Si", "Si", "C", "Si", "C", "Si", "C", "Si", "C", "Si", "C", "Si", "C", "Si", "C", "Si", "C", "Si", "C", "Si", "C", "Si", "C", "Si", "C", "Si", "C", "Si", "C", "Si", "C", "Si", "C", "Si", "C", "Si", "C", "Si", "C", "Si", "C", "Si", "C", "Si", "C", "Si", "C", "Si", "C", "Si", "C", "Si", "C", "Si", "C", "Si", "C", "Si", "C", "Si", "C", "Si", "C", "Si", "C", "Si", "C", "Si", "C", "Si", "C", "Si", "C", "Si", "C", "Si", "C", "Si", "C", "Si", "C", "C", "C", "C", "Si", "Si", "C", "C", "Si", "Si", "Si", "Si", "Si", "Si", "Si", "C", "Si", "C", "C", "C", "C", "Al", "Al", "Ti", "Ti", "Al", "Ti", "Al", "Ti", "Ti", "Ti", "Ti", "Ti", "Al", "Al", "Ti", "Al", "Al", "Ti", "Ti", "Al", "Al", "Al", "Al", "Al", "Al", "Ti", "Ti", "Ti", "Ti", "Ti", "Al", "Al", "Al", "Al", "Al", "Ti", "Ti", "Ti", "Ti", "Ti"], "cartesian_positions_angstrom": [[-1.165, -1.73, -15.924], [-3.318, -3.504, -15.82], [-4.551, 1.721, -15.812], [-2.657, -6.098, -15.735], [-8.203, -4.336, -15.726], [-3.921, -0.857, -15.777], [-5.479, -5.265, -15.788], [-6.649, 0.003, -15.807], [-1.718, 0.842, -15.758], [-5.97, -2.644, -15.705], [-1.78, -3.31, -13.661], [-7.101, -1.488, -13.623], [-5.923, 2.725, -13.6], [-2.974, 1.947, -13.587], [-2.394, -0.632, -13.516], [-3.932, -4.968, -13.428], [-6.63, -4.162, -13.369], [-3.157, -7.564, -13.306], [-5.069, 0.142, -13.314], [-4.556, -2.373, -11.866], [-6.187, -1.101, -11.691], [-3.086, -1.022, -11.621], [-6.119, -5.354, -11.554], [-6.135, 3.434, -11.563], [-3.107, -5.537, -11.524], [-1.498, -2.071, -11.528], [-4.616, 2.289, -11.501], [-4.664, -6.532, -11.395], [-7.706, -2.206, -11.404], [-6.153, -0.014, -10.112], [-3.106, -0.006, -10.045], [-1.526, -3.266, -10.052], [-3.073, -4.365, -10.042], [-4.626, 1.098, -10.031], [-4.594, -3.283, -10.0], [-3.078, -8.679, -9.999], [-6.124, -4.329, -9.983], [-1.572, 1.065, -9.927], [-7.672, -3.279, -9.914], [-6.147, -1.075, -8.513], [-4.61, -2.174, -8.498], [-3.079, -1.091, -8.494], [-1.536, -2.179, -8.489], [-4.623, 2.181, -8.471], [-6.158, 3.268, -8.47], [-3.071, -5.437, -8.466], [-6.158, -5.444, -8.459], [-4.621, -6.522, -8.429], [-7.684, -2.158, -8.431], [-6.151, 0.004, -6.954], [-1.537, -3.263, -6.942], [-4.62, -3.256, -6.934], [-4.613, 1.088, -6.935], [-3.075, -0.004, -6.942], [-3.08, -4.344, -6.933], [-4.615, -7.62, -6.908], [-3.076, -8.707, -6.925], [-7.694, -3.26, -6.908], [-6.157, -4.347, -6.923], [-4.618, -2.174, -5.394], [-6.156, -5.442, -5.386], [-4.615, 2.174, -5.392], [-6.157, -1.083, -5.398], [-1.538, -2.179, -5.396], [-3.079, -5.436, -5.388], [-4.617, -6.528, -5.38], [-3.077, -1.088, -5.394], [-7.696, -2.172, -5.382], [-6.154, 3.262, -5.387], [-3.079, 0.0, -3.848], [-4.618, -3.265, -3.848], [-6.157, -4.354, -3.848], [-4.618, 1.088, -3.848], [0.0, 0.0, -3.848], [-1.539, -3.265, -3.848], [-3.079, -4.354, -3.848], [-1.539, 1.088, -3.848], [-6.157, 0.0, -3.848], [-7.696, -3.265, -3.848], [-4.618, -6.531, -2.309], [-3.079, -1.088, -2.309], [-4.618, -2.177, -2.309], [-6.157, -5.442, -2.309], [-7.696, -2.177, -2.309], [-6.157, 3.265, -2.309], [-1.539, -2.177, -2.309], [-3.079, -5.442, -2.309], [-4.618, 2.177, -2.309], [-6.157, -1.088, -2.309], [-3.079, -4.354, -0.77], [-1.539, 1.088, -0.77], [-3.079, 0.0, -0.77], [-4.618, -3.265, -0.77], [-6.157, 0.0, -0.77], [-7.696, -3.265, -0.77], [0.0, 0.0, -0.77], [-1.539, -3.265, -0.77], [-6.157, -4.354, -0.77], [-4.618, 1.088, -0.77], [-1.539, -2.177, 0.77], [-3.079, -5.442, 0.77], [-4.618, -6.531, 0.77], [-3.079, -1.088, 0.77], [-4.618, 2.177, 0.77], [-6.157, -1.088, 0.77], [-7.696, -2.177, 0.77], [-6.157, 3.265, 0.77], [-4.618, -2.177, 0.77], [-6.157, -5.442, 0.77], [0.0, 0.0, 2.309], [-1.539, -3.265, 2.309], [-3.079, -4.354, 2.309], [-1.539, 1.088, 2.309], [-6.157, -4.354, 2.309], [-4.618, 1.088, 2.309], [-6.157, 0.0, 2.309], [-7.696, -3.265, 2.309], [-3.079, 0.0, 2.309], [-4.618, -3.265, 2.309], [-7.696, -2.177, 3.848], [-6.157, 3.265, 3.848], [-1.539, -2.177, 3.848], [-3.079, -5.442, 3.848], [-4.618, -2.177, 3.848], [-6.157, -5.442, 3.848], [-4.618, 2.177, 3.848], [-6.157, -1.088, 3.848], [-4.618, -6.531, 3.848], [-3.079, -1.088, 3.848], [-6.154, 0.004, 5.392], [-7.692, -3.268, 5.385], [-0.0, 0.001, 5.374], [-1.542, -3.26, 5.406], [-3.08, 0.001, 5.388], [-4.616, -3.26, 5.406], [-6.154, -4.355, 5.386], [-4.615, 1.086, 5.402], [-3.075, -4.346, 5.376], [-1.537, 1.086, 5.386], [-6.155, 3.235, 6.876], [-3.058, -5.455, 6.895], [-6.151, -5.468, 6.907], [-7.674, -2.185, 6.926], [-4.606, -6.541, 6.934], [-6.155, -1.087, 6.932], [-3.089, -1.079, 6.942], [-1.543, -2.167, 6.961], [-4.624, 2.169, 6.96], [-4.623, -2.178, 6.972], [-3.057, -4.347, 8.394], [-6.159, 4.279, 8.418], [-6.134, -4.406, 8.441], [-3.106, 0.092, 8.446], [-4.554, -7.604, 8.448], [-6.174, 0.006, 8.496], [-7.671, -3.281, 8.454], [-4.612, -3.281, 8.528], [-1.568, -3.188, 8.555], [-4.666, 1.189, 8.562], [-3.107, -2.116, 9.89], [-2.661, -6.458, 9.848], [-6.013, -2.235, 10.145], [-6.303, 2.341, 10.294], [-3.512, 2.246, 10.332], [-1.55, 0.436, 10.477], [-7.711, -4.232, 10.504], [-4.546, -4.624, 10.522], [-4.708, -0.033, 10.535], [-1.537, -4.291, 10.567], [-3.584, -2.0, 12.51], [-8.56, -2.714, 12.482], [-5.094, -6.339, 12.697], [-6.325, -1.088, 12.707], [-4.86, 3.242, 12.781], [-5.816, -3.698, 12.709], [-6.963, 1.476, 12.806], [-4.11, 0.67, 12.928], [-3.017, -4.539, 12.936], [-1.401, -0.29, 12.954], [-3.58, -6.141, 15.066], [-4.216, -3.493, 15.095], [-9.113, -4.38, 15.099], [-4.812, -0.919, 15.072], [-5.427, 1.732, 15.123], [-7.538, -0.035, 15.134], [-2.064, -1.768, 15.114], [-6.995, -2.653, 15.049], [-2.693, 0.85, 15.198], [-6.328, -5.248, 15.096], [-8.161, -1.568, 17.394], [-2.624, -3.29, 17.42], [-7.543, -4.178, 17.436], [-3.236, -0.689, 17.461], [-3.868, 1.928, 17.46], [-6.026, 0.192, 17.423], [-6.633, 2.799, 17.47], [-5.384, -2.426, 17.418], [-4.146, -7.661, 17.403], [-4.806, -5.051, 17.439]]}}], "notes_on_the_results": {"notes": ["the search could add or remove atoms at the chemical potentials given, as if from a reservoir, and the interface energy includes what that gained; had the two crystals been their only source, with pure elements left over, the same cells would give 2.02 J/m², or less if those elements reacted in turn"]}, "run_times": ["structure search with the learned potential PET-MAD, 4 runs (158 to 200 atoms): 795 to 1,006 s each on 16 vCPUs (AMD EPYC, Intel Xeon).", "r²SCAN relaxation in our DFT code, 3 runs (158 to 200 atoms): 59 to 309 s each on 16 vCPUs (AMD EPYC, Intel Xeon).", "r²SCAN single point in our DFT code (158 atoms): 469 s on 16 vCPUs (Intel Xeon).", "r²SCAN single point in our DFT code, 2 runs (199 to 200 atoms): 124 to 155 s each on 16 vCPUs (AMD EPYC)."]}